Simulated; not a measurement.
{"formula": "Ag5Zn2Al", "space_group": "Pbam", "property": "relaxed structure and formation energy", "method": {"name": "r²SCAN", "program": "dft", "known_error": "On alloys and other crystals with few anions or none in our tests, it missed measured formation enthalpies by 0.05 eV per atom and volumes by 1.5% on average. Its competing phases and elements may have used any of our builds. Put on one zero, their energies agreed within 0.13 meV per atom in nine of ten, but about one magnetic run in fifty ended in another state."}, "notes": ["A learned potential took the relaxation's first steps, and DFT finished it. No distortion of lower symmetry was looked for, except any that an order of spins or orbitals brings, so the crystal may be unstable against one.", "The hull is built from a list of measured and predicted phases of these elements, in the same method. Most of those were relaxed by a learned potential and then loosely by DFT, which in a few left the potential's cell as it was.", "In our tests the cohesive energies of 22 transition metals missed by 0.4 eV per atom on average, and a compound carries its elements' errors in proportion.", "The states at the Fermi level are averaged over about 0.1 eV.", "A label such as Ag1 counts that element's sites, in the structure's order.", "The formation energy is relative to fcc Ag, hcp Zn and fcc Al.", "Our list of phases has no other structure of this formula, so none was compared."], "values": {"formation_energy_eV_per_atom": -0.03, "energy_above_hull_meV_per_atom": 28, "cohesive_energy_eV_per_atom": 2.64, "band_gap_eV": 0.0, "states_at_fermi_level_per_eV_per_atom": 0.24, "unenhanced_sommerfeld_coefficient_mJ_per_K2_per_mol_of_atoms": 0.56, "density_g_per_cm3": 8.98, "volume_Å3_per_atom": 16.12, "magnetic_order": "none", "dimensions_of_bonding": 3, "is_polar": false, "nearest_neighbours_Å": {"Ag–Al": 2.7, "Ag–Zn": 2.76}, "neighbours": {"Ag1": "4 Zn at 2.78 Å, 2 Al at 2.79 Å and 6 Ag (2 at 2.88 and 4 at 2.95 Å) [cuboctahedron]", "Ag2": "1 Al at 2.70 Å, 4 Zn (2 at 2.76 and 2 at 2.93 Å) and 7 Ag at 2.79 to 2.92 Å [cuboctahedron]", "Ag3": "2 Al at 2.72 Å, 4 Zn (2 at 2.77 and 2 at 2.81 Å) and 6 Ag (2 at 2.91, 2 at 2.92 and 2 at 2.95 Å) [cuboctahedron]", "Zn": "10 Ag at 2.76 to 2.93 Å and 2 Al at 3.02 Å [cuboctahedron]", "Al": "8 Ag (2 at 2.70, 4 at 2.72 and 2 at 2.79 Å) and 4 Zn at 3.02 Å [cuboctahedron]"}, "shortest_distances_of_other_pairs_Å": {"Zn–Zn": 3.67}, "lowest_mixture_of_other_formulas": [{"formula": "Ag6Zn7", "space_group": "R-3m", "share_of_atoms": 0.464, "formation_energy_eV_per_atom": -0.052, "structure_is_from": "Alexandria"}, {"formula": "Ag3Al", "space_group": "R3", "share_of_atoms": 0.357, "formation_energy_eV_per_atom": -0.064, "structure_is_from": "the Materials Project"}, {"formula": "Ag4Al", "space_group": "P2_13", "share_of_atoms": 0.179, "formation_energy_eV_per_atom": -0.062, "structure_is_by_analogy": true}], "energy_above_that_mixture_meV_per_atom": 28}, "structure": {"cell": {"a": 5.572, "b": 11.077, "c": 4.178}, "sites": [["Ag", "2a", 0, 0, 0], ["Ag", "4g", 0.0593, 0.2585, 0], ["Ag", "4h", 0.2085, 0.6169, 0.5], ["Zn", "4h", 0.2053, 0.8705, 0.5], ["Al", "2c", 0, 0.5, 0]], "relaxed_in": "r²SCAN", "before_relaxation": {"source": "a calculated one from the Alexandria database", "space_group": "Pbam", "cell": {"a": 5.617, "b": 11.042, "c": 4.304}, "sites": [["Ag", "2a", 0, 0, 0], ["Ag", "4g", 0.0792, 0.2588, 0], ["Ag", "4h", 0.1905, 0.613, 0.5], ["Zn", "4h", 0.1855, 0.8662, 0.5], ["Al", "2c", 0, 0.5, 0]]}}, "notes_on_the_results": {"notes": ["No lower state came from starting with parallel spins."]}, "run_times": {"relaxation_and_ground_state": ["The learned potential PET-MAD, first guess at the structure, which DFT may not use (16 atoms): 11 s on 4 vCPUs (Intel Xeon).", "r²SCAN single point, 5 runs (16 atoms): from 15 s (140 k-points, light settings) to 2.6 min (378 k-points) on 4 vCPUs, summing to 4.2 min.", "r²SCAN relaxation, 2 runs (16 atoms): 64 s (168 k-points, 7 steps) and 1.8 min (378 k-points, 5 steps) on 4 vCPUs.", "r²SCAN single point with band energies (16 atoms, 180 k-points, bands at 170 k-points): 90 s on 4 vCPUs (Intel Xeon Platinum 8488C).", "Together these used 35 vCPU-minutes."]}}